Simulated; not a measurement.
{"formula": "Sc6MnIr5", "space_group": "Cmmm", "property": "magnetocrystalline anisotropy and orbital moments", "method": {"name": "r²SCAN with spin–orbit coupling, in the projected form, by second variation, summed by tetrahedra", "program": "dft", "known_error": "On 20 ferromagnetic metals in our tests, given their measured structures and orders, it had the measured easy direction for 16 and the anisotropy constant within a factor of two for 10, but another order can reverse its sign. r²SCAN has no unique form for spins that can tilt. On 60 random magnets with small cells, in the DFT code but with smearing, older PAW data and coarser k-meshes, the spin–orbit part in its multicollinear form, which we trust less, differed from the projected form's by a median of 21%, and had the other sign for 6. In the projected form, second variation came within 10% of self-consistent runs for 56 of the 58 of those that had both."}, "notes": ["The anisotropy field is 2K/M, the magnetic hardness is √(K/μ₀M²), and the bound on the energy product is for a coercivity as large as that field.", "With so heavy an element, second variation can be a third off a self-consistent result.", "The anisotropy is for 0 K, and includes the dipolar energy. We haven't tested the orbital moments against measurements.", "An element's sites are numbered as they come in the structure.", "The remaining notes are on the crystal's structure and ground state.", "r²SCAN can give a metal moments that are too large, or that the real one lacks, and can choose the wrong order."], "structure": {"cell": {"a": 4.557, "b": 13.693, "c": 6.523}, "sites": [["Sc", "4k", 0, 0, 0.2576], ["Sc", "8n", 0, 0.3299, 0.2517], ["Mn", "2b", 0.5, 0, 0], ["Ir", "2c", 0.5, 0, 0.5], ["Ir", "4i", 0, 0.1616, 0], ["Ir", "4j", 0, 0.1672, 0.5]], "relaxed_in": "r²SCAN", "starting_structure": "a calculated one from the Alexandria database"}, "values": {"anisotropy_constant_MJ_per_m3": 0.29, "anisotropy_energy_meV_per_magnetic_atom": 0.36, "easy_axis": "a", "hard_axis": "c", "direction_is_clear_of_the_k_point_error": true, "anisotropy_field_T": 3.1, "magnetic_hardness_parameter": 2.56, "bound_on_the_energy_product_kJ_per_m3": 11, "spin_magnetisation_T": 0.23, "orbital_moments_μB": {"spins along a": {"Sc1": -0.009, "Sc2": -0.003, "Mn": 0.018, "Ir1": 0.02, "Ir2": 0.029, "Ir3": 0.011}, "spins along b": {"Sc1": -0.006, "Sc2": -0.006, "Mn": 0.014, "Ir1": 0.02, "Ir2": 0.029, "Ir3": 0.01}}}, "ground_state": {"method": "r²SCAN", "program": "dft", "energy_above_hull_meV_per_atom": 15, "magnetic_order": "ferromagnetic"}, "notes_on_the_results": {"notes": ["Spin–orbit coupling is added to the collinear state by second variation. In r²SCAN the spin moments within atomic spheres are Sc1 −0.04, Sc2 −0.04, Mn 4.03, Ir1 0.10, Ir2 0.19, Ir3 0.06 μB.", "The easiest direction is a. Spins along b cost 0.364 meV per magnetic atom more, and along c, the hardest, 0.684. The barrier between the first two is K = 0.286 MJ/m³, to within about 0.029 from the k-points and how they are summed.", "In meV per magnetic atom, the energy along b less that along a is made of +0.338 from spin–orbit coupling in second variation with smearing, +0.006 from removing the smearing and +0.020 from the dipolar fields between the atoms (without a sample's shape). Half the change in each element's spin–orbit energy is Sc −0.017, Mn +0.019, Ir +0.354. That splits what two elements cause together equally between them, and would add up to the first part if second order were exact.", "Orbital moments are means over a site's atoms, projected on orthogonalised (Löwdin) atomic orbitals, in second variation, and positive where parallel to the atom's spin.", "The dipolar part is summed over the spin density of the run without spin–orbit coupling. It leaves out each atom's field on itself, taking an atom to be all the points that lie nearest to it.", "In its projected form, r²SCAN sees the spin density only along the direction that is being tested, so a tilt of the spins away from that direction has no exchange field.", "The finest k-mesh has 8,100 points. The directions' energies are summed on it by tetrahedra, which have no smearing but converge more slowly with the k-mesh. The density, the spin and orbital moments and the elements' shares have a Gaussian smearing of 0.1 eV. The PAW data and the cutoff, of 627 eV, are the defaults of the DFT code."]}, "run_times": {"this_property": ["r²SCAN single point (12 atoms, 300 k-points, spin-polarised): 72 s on 8 vCPUs (Intel Xeon).", "NumPy and SciPy, dipolar sum over the spin density: 10 s on 8 vCPUs (Intel Xeon).", "r²SCAN single point with force-theorem magnetic anisotropy, continued from the converged state, 2 runs (12 atoms, 300 k-points, spin-polarised): 12 min (2,400-point k-mesh for the non-self-consistent bands) and 30 min (8,100-point k-mesh for the non-self-consistent bands) on 8 vCPUs (Intel Xeon).", "Together these used 5.8 vCPU-hours."]}}